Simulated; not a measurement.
{"formula": "Ni3TeO6", "space_group": "R3", "property": "surface energy and band edges", "of": {"face": "(1 0 -1 7)", "terminations": ["half a plane of O, with 0.5 Ni (out of Ni2O) at 0.36 Å, half a plane of O at 0.54 Å, half a plane of Te at 1.16 Å, half a plane of O at 1.28 Å, half a plane of NiO at 1.42 Å, O at 1.80 Å, Ni1.5O0.5 (out of Ni2O) at 2.16 Å, O at 2.34 Å, half a plane of O at 2.60 Å and Te at 2.96 Å beneath it as cut", "half a plane of O, with Ni0.5O0.5 (out of Ni2O) at 0.43 Å, half a plane of NiO at 1.18 Å, half a plane of O at 1.32 Å, half a plane of Te at 1.44 Å, O at 1.80 Å, half a plane of O at 2.06 Å, Ni1.5O (out of Ni2O) at 2.24 Å, half a plane of O at 2.60 Å and NiO at 2.98 Å beneath it as cut"]}, "method": {"name": "r²SCAN+U (U = 2.4 eV on Ni) on a slab", "program": "dft"}, "notes": ["The cut isn't flat, but goes round some atoms.", "The cut breaks 22.5 Ni–O (2.02 to 2.17 Å) and 1.7 Te–O (1.96 Å) bonds per nm², for the two new faces together.", "The slab's two sides differ, so its energy and stress are their means, and any pair of numbers is in the order of the terminations.", "With a U, the d or f electrons at a face may have several states, and no other was sought.", "The slab is bare and stoichiometric. A learned potential (PET-OMat) chose its cut.", "The values leave out spin–orbit coupling.", "The remaining notes are on the crystal's structure and ground state.", "In our tests on oxides of divalent Mn or Ni, the gap in r²SCAN with a U was mostly too narrow, by up to 1.8 eV.", "r²SCAN+U can choose the wrong magnetic order, or give one to a crystal that really has none."], "caution": "Some of these results are doubtful; see the notes after them.", "values": {"mean_surface_energy_J_per_m2": null, "ionisation_energy_eV": null, "electron_affinity_eV": null}, "structure": {"cell": {"a": 5.117, "c": 13.805}, "sites": [["Ni", "3a", 0, 0, 0], ["Ni", "3a", 0, 0, 0.2026], ["Ni", "3a", 0, 0, 0.4933], ["Te", "3a", 0, 0, 0.694], ["O", "9b", 0.0309, 0.6916, 0.7641], ["O", "9b", 0.0406, 0.3706, 0.2694]], "relaxed_in": "r²SCAN+U (U = 2.4 eV on Ni)", "starting_structure": "a measured one from the Crystallography Open Database", "slab": {"atoms": 180, "thickness_A": 16.2, "surface_cell": {"a": 5.12, "b": 22.63, "gamma": 90.0}}}, "ground_state": {"method": "r²SCAN+U", "program": "dft", "energy_above_hull_meV_per_atom": 0, "magnetic_order": "antiferromagnetic"}, "notes_on_the_results": {"notes": ["As cut, the slab has an electric field inside, from a polar cut or from charge that passes between its sides, and it wasn't relaxed. Another termination of this face needn't have one. Such a field tilts a slab's levels, and makes its energy depend on its thickness. So its figures are unreliable, and none is given as a value."], "on_the_method": {"known_error": "None applies, since it gives no value."}}, "run_times": {"this_property": ["The learned potential PET-OMat, first guess at the structure, which DFT may not use (20 atoms): 11 s on 4 vCPUs (AMD EPYC).", "The learned potential PET-OMat, screening and relaxations of candidate slabs, 7 runs: from 8 s (at most 96 atoms) to 3.6 min (at most 188 atoms, 7 faces) on 16 vCPUs (AMD EPYC), summing to 13 min.", "r²SCAN+U single point, 10 runs (spin-polarised): from 20 s (60 atoms, 16 k-points, cell with vacuum) to 9.8 min (120 atoms, 44 k-points, cell with vacuum) on 16 vCPUs, summing to 35 min.", "r²SCAN+U single point, 3 runs (20 atoms, spin-polarised): from 45 s (48 k-points) to 58 s (56 k-points) on 4 vCPUs (Intel Xeon), summing to 2.6 min.", "r²SCAN+U single point (180 atoms, 33 k-points, spin-polarised, cell with vacuum): 25 min on 32 vCPUs (Intel Xeon).", "r²SCAN+U single point with band energies (20 atoms, 32 k-points, bands at 1 k-point, spin-polarised): 17 s on 4 vCPUs (Intel Xeon).", "HSE06 single point with band energies (20 atoms, 32 k-points, bands at 1 k-point, spin-polarised): 90 s on 16 vCPUs (AMD EPYC).", "Together these used 27 vCPU-hours.", "These runs were for 4 cuts of its faces together."]}}